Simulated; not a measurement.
{"formula": "TlInTe2", "space_group": "I4/mcm", "property": "electronic permittivity and Born charges", "method": {"name": "HSE06 perturbation theory, with the ions held, on the structure from r²SCAN+rVV10", "program": "dft", "known_error": "In our tests of HSE06 on 19 crystals without moments, the electronic permittivity was typically 2% from the measured one, and at worst 35% too low."}, "notes": ["The indices and the reflectance, at normal incidence, hold well below the gap and above the vibrations, and the polarisability is by Clausius and Mossotti's relation. A single permittivity is a mean over directions, and the single index and the reflectance follow from the mean electronic permittivity. The principal indices are listed lowest first, and the birefringence is their spread.", "Tensors have x along a and y in the plane of a and b, and a Born tensor is that of the atom at its site's listed position, with a row for each direction of the field.", "The structure's stability wasn't tested in HSE06.", "The values leave out spin–orbit coupling.", "The remaining notes are on the crystal's structure and ground state.", "Without spin–orbit coupling, a narrow gap in r²SCAN+rVV10 of a compound of Sb, Te, Hg or Tl can be too wide as well as too narrow."], "caution": "Some of these results are doubtful; see the notes after them.", "values": {"electronic_permittivity": 10.9, "refractive_index": 3.3, "principal_refractive_indices": [3.235, 3.235, 3.417], "birefringence": 0.181, "reflectance_below_the_gap": 0.286, "electronic_polarisability_Å3_per_formula_unit": 24.0, "electronic_permittivity_tensor": [[10.5, 0, 0], [0, 10.5, 0], [0, 0, 11.7]], "born_charges_e": [{"site": "Tl", "mean": 2.47, "tensor": [[2.64, 0, 0], [0, 2.64, 0], [0, 0, 2.13]]}, {"site": "In", "mean": 2.94, "tensor": [[2.43, 0, 0], [0, 2.43, 0], [0, 0, 3.96]]}, {"site": "Te", "mean": -2.71, "tensor": [[-2.54, -0.06, 0], [-0.06, -2.54, 0], [0, 0, -3.04]]}]}, "structure": {"cell": {"a": 8.524, "c": 7.22}, "sites": [["Tl", "4a", 0, 0, 0.25], ["In", "4b", 0, 0.5, 0.25], ["Te", "8h", 0.1803, 0.6803, 0]], "relaxed_in": "r²SCAN+rVV10", "starting_structure": "a measured one from the Crystallography Open Database"}, "ground_state": {"method": "r²SCAN+rVV10", "program": "dft", "energy_above_hull_meV_per_atom": 0, "magnetic_order": "none"}, "notes_on_the_results": {"notes": ["Where the gap without exact exchange is narrow or closed, as it is here, HSE06's electronic permittivity can be far off."]}, "run_times": {"this_property": ["HSE06 single point (8 atoms, 3×3×3 k-mesh): 10 s on 16 vCPUs (AMD EPYC).", "HSE06 DFPT permittivity and Born charges with their ground state (8 atoms, 3×3×3 k-mesh, 6×6×6 k-mesh for the field's response in a reduced basis, 8×8×8 k-mesh for the sum of the electric susceptibility, 2×2×2 k-mesh for the exact exchange in that response): 16 min on 16 vCPUs (AMD EPYC).", "Together these used 4.3 vCPU-hours."]}}